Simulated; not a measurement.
{"material": "amorphous La₇₇Lu₂₃ oxynitride with 14% N", "nominal_atomic_percent": {"La": 32.06, "Lu": 9.58, "N": 8.17, "O": 50.19}, "how_its_cells_were_made": "The learned potential PET-MAD-S 1.6 cooled 6 melts of about 98 atoms (starting temperature 4000 to 4500 K) at 87 to 99 K/ps, with its pressure corrected to DFT's, to 45% of their starting temperature, and then to 300 K in a few ps. VASP, in r²SCAN+rVV10 without spin, then relaxed each glass's atoms and volume at 0 K. Springs kept the hot anions from pairing. So fast a quench leaves more disorder than a real glass has, and the composition may really crystallise or unmix.", "cell": "Number 2 of 6. One cell's values scatter about the glass's.", "atoms_in_the_cell": {"La": 31, "Lu": 9, "N": 8, "O": 48}, "structure": {"method": "A learned potential's quench, last relaxed in r²SCAN+rVV10 by our DFT code.", "cubic_cell_side_angstrom": 12.137, "positions_angstrom": {"La": [[9.18, 0.77, 9.08], [5.65, 11.86, 8.64], [8.44, 9.7, 3.34], [5.07, 9.07, 11.56], [5.99, 6.72, 8.77], [8.1, 4.58, 2.66], [7.84, 7.09, 5.75], [6.89, 3.16, 6.81], [11.91, 8.73, 10.57], [5.11, 11.12, 2.86], [8.67, 7.38, 0.21], [11.55, 5.27, 0.18], [2.16, 2.98, 0.37], [5.12, 5.32, 0.16], [8.28, 1.02, 3.48], [1.88, 0.66, 3.24], [1.8, 4.79, 3.72], [3.99, 2.94, 9.37], [2.54, 9.45, 8.13], [7.39, 3.28, 10.82], [2.34, 6.19, 9.73], [0.76, 3.37, 6.89], [11.69, 10.19, 1.96], [8.51, 9.16, 9.06], [9.69, 5.33, 8.96], [10.61, 1.53, 0.75], [10.81, 6.89, 3.65], [5.05, 2.78, 3.06], [2.04, 11.53, 11.5], [11.32, 10.19, 5.86], [5.22, 0.74, 12.12]], "Lu": [[4.9, 7.21, 3.08], [3.36, 1.03, 6.31], [0.52, 6.69, 6.87], [1.92, 7.5, 1.14], [8.39, 11.17, 11.99], [3.97, 6.19, 6.18], [5.18, 9.76, 5.9], [2.04, 8.77, 4.33], [8.16, 11.2, 6.31]], "N": [[1.06, 8.72, 6.22], [3.17, 6.6, 4.25], [8.91, 1.14, 11.32], [3.94, 11.15, 7.04], [8.35, 6.91, 8.08], [4.13, 7.52, 1.05], [5.73, 4.68, 9.79], [9.75, 8.62, 5.01]], "O": [[4.06, 9.42, 4.04], [6.7, 8.15, 3.88], [4.3, 11.04, 10.57], [10.22, 6.67, 10.85], [1.57, 2.07, 5.19], [9.65, 9.59, 11.21], [4.45, 8.03, 6.94], [7.58, 11.18, 9.9], [7.11, 2.85, 4.45], [2.3, 5.41, 7.27], [2.68, 2.88, 2.62], [4.96, 2.04, 7.23], [6.54, 10.53, 0.82], [5.87, 1.66, 10.05], [6.92, 7.97, 10.7], [6.72, 11.04, 4.66], [8.62, 3.17, 8.74], [6.87, 9.8, 7.33], [9.58, 11.57, 4.74], [3.08, 1.5, 11.06], [2.24, 2.15, 7.93], [0.79, 10.72, 3.92], [9.52, 11.59, 1.71], [9.86, 8.56, 1.94], [3.03, 4.51, 11.11], [12.01, 3.12, 11.87], [0.81, 7.64, 8.8], [9.78, 10.8, 7.74], [5.92, 5.4, 6.48], [4.99, 3.02, 0.67], [7.55, 5.15, 0.24], [11.67, 5.06, 8.0], [5.66, 5.21, 2.59], [4.01, 0.76, 4.22], [3.91, 7.84, 9.79], [1.24, 5.39, 1.64], [1.07, 10.45, 9.68], [0.69, 8.09, 2.81], [9.94, 5.8, 1.71], [3.47, 11.97, 1.39], [0.11, 5.44, 5.13], [1.08, 9.46, 0.33], [6.3, 1.01, 2.24], [9.4, 2.65, 2.35], [8.96, 5.65, 4.48], [7.62, 0.79, 7.3], [0.96, 6.88, 11.48], [0.5, 0.26, 1.17]]}}, "density": {"method": "The volume that VASP's r²SCAN+rVV10 gave after the learned potential's quench.", "known_error": "It was 4% from the measured density (root mean square) in 45 oxide glasses and dense films.", "g_per_cm3": 6.28}, "thermal_conductivity": {"method": "Calculated by the harmonic theory of Allen and Feldman, in r²SCAN+rVV10 without spin, by our plane-wave PAW DFT code. That relaxed the cell's atoms again at its volume, to 0.003 eV/Å, and found its force constants by perturbation theory, at 500 eV and Γ. They were interpolated to 4×4×4 wavevectors, with the long-ranged forces of the Born charges. A mode's diffusivity sums its couplings to the others by the heat flux, and we gave that sum's delta function a Gaussian's standard deviation of 0.81 meV, which is four spacings of the lower half of the modes. The modes have Bose–Einstein statistics, and the structure is frozen at every temperature. Anharmonicity, the long free paths of sound waves, any electrons' heat and a film's interfaces are left out.", "known_error": "It usually reads low, and it failed its check on films. For about 55 bulk oxide glasses at room temperature, it gave a median 0.8 of the measured value, and 0.65 to 1.1 for eight in ten. About a quarter of those were measured as diffusivities, which we multiplied by our own heat capacities. For 19 oxide and nitride films the median was 0.8 too, but that range was 0.5 to 1.6, and it predicted the changes between one laboratory's films no better than assuming none. In–Zn and In–Ga–Zn oxides read 0.45 to 0.75, and no oxide of Hf or Zr could be checked. Other temperatures are nearly unchecked, and the cold values can be much lower still, as Si₃N₄'s was at 100 K.", "cautions": ["Some of these results are doubtful; see the notes after them."], "at_300_k_w_per_m_k": 0.609, "along_x_y_and_z_at_300_k_w_per_m_k": [0.557, 0.61, 0.661], "by_temperature_w_per_m_k": {"100 K": 0.377, "150 K": 0.477, "200 K": 0.541, "250 K": 0.582, "300 K": 0.609, "400 K": 0.641, "500 K": 0.657, "600 K": 0.666}, "notes_on_the_results": {"cautions": ["In this cell, some interpolated modes away from Γ are imaginary, and are left out."]}}, "dielectric_response": {"method": "Perturbation theory in r²SCAN+rVV10 by our DFT code, on a shifted 2×2×2 mesh, with the ions' part from the harmonic modes at Γ. One soft mode can dominate that part in a cell.", "known_error": "These weren't themselves checked against measurements. In 356 oxide cells both constants were a median 2% above those of a method in VASP, whose static constant erred by about 25% against measured oxides. That one was 1.6 to 1.8 times too high for five of nine films with much La or Zr, and only 0.4 to 0.6 of the four highest measured constants, those of Nb₂O₅, SrTa₂O₆, LaLuO₃ and a bismuth borate.", "electronic_dielectric_constant": 4.36, "static_dielectric_constant": 22.4, "mean_born_charges_e": {"La": 3.93, "Lu": 3.15, "N": -3.17, "O": -2.6}}, "run_times": ["r²SCAN+rVV10 relaxation, perturbation theory with a field and Allen–Feldman sums in our DFT code (96 atoms): 884 s on 16 vCPUs (AMD EPYC)."]}